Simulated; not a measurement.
{"formula": "Er5(BO3)2F9", "space_group": "C2/c", "property": "refractive index and optical absorption", "method": {"name": "r²SCAN by independent particles, moved to HSE06's gap, without excitons, local fields, phonons or spin–orbit coupling", "program": "our DFT code", "known_error": "We have no test with 4f electrons held in the core, and in our tests on 54 other crystals with direct gaps over 1.2 eV, it missed the refractive index measured below the gap by 3% on average."}, "notes": ["The 4f electrons of Er are held in the core, so every transition from or to them is missing, and the real crystal can absorb light below these onsets.", "The onsets share the error of HSE06's gap. In our tests on 19 crystals other than halides to which it gave over 6 eV, HSE06 missed the measured gap, mostly an edge of absorption, by 0.65 eV on average, and was usually too narrow.", "The remaining notes are on the crystal's structure and ground state.", "Er is calculated as trivalent, with its 4f electrons held in the core, so their moment and levels are left out. Its PAW file is pslibrary's, regenerated with an added f projector that was set by agreement with VASP.", "The gap in r²SCAN is usually too narrow, but the 4f levels that are left out, above all Pr's and Tb's, can really lie inside a wide gap, and make the real one narrower still."], "structure": {"cell": {"a": 20.184, "b": 5.994, "c": 8.162, "beta": 100.21}, "sites": [["Er", "4e", 0, 0.1097, 0.25], ["Er", "8f", 0.1098, 0.389, 0.906], ["Er", "8f", 0.1939, 0.1217, 0.3194], ["B", "8f", 0.1114, 0.0964, 0.5626], ["O", "8f", 0.0909, 0.2404, 0.4342], ["O", "8f", 0.0927, 0.1036, 0.7166], ["O", "8f", 0.1594, 0.0603, 0.0391], ["F", "4e", 0, 0.4864, 0.25], ["F", "8f", 0.0314, 0.182, 0.9859], ["F", "8f", 0.1321, 0.4267, 0.1852], ["F", "8f", 0.2108, 0.4251, 0.4812], ["F", "8f", 0.2251, 0.2213, 0.7869]], "relaxed_in": "r²SCAN", "starting_structure": "a calculated one from the Materials Project"}, "values": {"refractive_index_at_long_wavelengths": 1.67, "electronic_permittivity": 2.79, "refractive_index_at_589_nm": 1.68, "refractive_index_at_589_nm_by_polarisation": {"nearly perpendicular to the bc plane": 1.66, "at 3° from c": 1.69, "along b": 1.69}, "birefringence_at_long_wavelengths": 0.028, "birefringence_at_589_nm": 0.029, "abbe_number": 84, "onset_of_direct_absorption_at_1_per_μm_eV": 8.5, "onset_above_band_gap_eV": 0.42, "onset_of_direct_absorption_at_10_per_μm_eV": 8.8, "direct_absorption_at_589_nm_per_μm": 0, "efficiency_of_an_ideal_solar_cell_0.5_μm_thick_by_direct_absorption_percent": 0.0}, "ground_state": {"method": "r²SCAN", "program": "our DFT code", "energy_above_hull_meV_per_atom": 15, "magnetic_order_without_4f_moments": "none"}, "notes_on_the_results": {"notes": ["Every transition is moved up by 1.20 eV, which makes the least direct gap 8.08 eV, as in HSE06. That is also its band gap.", "The transition across r²SCAN's least direct gap, at Γ, is weak: its Kane energy 2|p|²/m is 0.03 eV, as a mean over polarisations. That is summed over the 2 transitions within about 0.03 eV of the lowest. The first transition at that point whose mean Kane energy is 1 eV or more lies 1.31 eV higher.", "Direct absorption that is under 1 per μm, but can still matter in a thick piece, begins at the least direct gap of 8.08 eV.", "Some polarisation reaches 1 per μm at 8.46 eV, and at 8.64 eV all of them do, a spread of 0.18 eV. The first polarisation lies along b and the last at 12° from a, 90° apart.", "Up to 15 eV, the mean ε₂, smoothed by 0.1 eV, has a peak of 4.6 at 12.1 eV."]}, "run_times": {"this_property": ["Our DFT code, HSE06 single point with band energies (44 atoms, 15 k-points, bands at 5 k-points): 9.0 min on 16 vCPUs (AMD EPYC).", "Our DFT code, r²SCAN single point with independent-particle optics (44 atoms, 36 k-points, 338 bands, k·p interpolation between the k-points): 76 s on 16 vCPUs (AMD EPYC).", "Our DFT code, r²SCAN single point with independent-particle optics (44 atoms, 36 k-points, 1 k-point for the optics, 137 empty bands): 27 s on 16 vCPUs (AMD EPYC).", "Together these used 2.9 vCPU-hours."]}}